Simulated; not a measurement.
{"formula": "Hf4Ni2SbP", "space_group": "Pm", "property": "electric field gradients and quadrupole couplings", "method": {"name": "r²SCAN", "program": "our DFT code", "known_error": "In our tests on 74 crystals, 83 quadrupole couplings of various elements lay typically 10% from the measured ones, and within 25% four times in five, though small ones can be far off."}, "notes": ["The gradients are for atoms at rest. Vzz is the tensor's principal value of largest size. A coupling is the size of eQVzz/h, for the isotope's tabulated quadrupole moment Q (Stone, IAEA, INDC(NDS)-0833, 2021). A site's number counts its element's sites in the structure's order.", "Spin–orbit coupling is left out, which can move the gradients at and beside Hf and Sb. In our tests it moved some heavy elements' by next to nothing, and Bi's in Bi₂Se₃ by over half."], "caution": "Some of these results are doubtful; see the notes after them.", "values": {"sites": {"Hf1": {"Vzz_1e21_V_per_m2": 7.82, "asymmetry": 0.33, "isotope": "177Hf", "quadrupole_coupling_size_MHz": 638, "highest_NQR_line_MHz": 135}, "Hf2": {"Vzz_1e21_V_per_m2": 3.9, "asymmetry": 0.46, "isotope": "177Hf", "quadrupole_coupling_size_MHz": 317, "highest_NQR_line_MHz": 66.5}, "Hf3": {"Vzz_1e21_V_per_m2": -7.42, "asymmetry": 0.46, "isotope": "177Hf", "quadrupole_coupling_size_MHz": 605, "highest_NQR_line_MHz": 127}, "Hf4": {"Vzz_1e21_V_per_m2": -9.93, "asymmetry": 0.4, "isotope": "177Hf", "quadrupole_coupling_size_MHz": 809, "highest_NQR_line_MHz": 171}, "Ni1": {"Vzz_1e21_V_per_m2": -2.91, "asymmetry": 0.65, "isotope": "61Ni", "quadrupole_coupling_size_MHz": 11.4, "highest_NQR_line_MHz": 6.09}, "Ni2": {"Vzz_1e21_V_per_m2": -4.63, "asymmetry": 0.38, "isotope": "61Ni", "quadrupole_coupling_size_MHz": 18.2, "highest_NQR_line_MHz": 9.29}, "Sb": {"Vzz_1e21_V_per_m2": 3.03, "asymmetry": 0.1, "Vzz_axis": "at 66° to its shortest bond (to Ni)", "isotope": "121Sb", "quadrupole_coupling_size_MHz": 39.8, "highest_NQR_line_MHz": 11.9}, "P": {"Vzz_1e21_V_per_m2": 1.09, "asymmetry": 0.88}}}, "structure": {"cell": {"a": 5.335, "b": 3.658, "c": 7.656, "beta": 109.35}, "sites": [["Hf", "1a", 0, 0, 0], ["Hf", "1a", 0.4971, 0, 0.516], ["Hf", "1b", 0.0895, 0.5, 0.68], ["Hf", "1b", 0.5317, 0.5, 0.1252], ["Ni", "1a", 0.439, 0, 0.8681], ["Ni", "1b", 0.1724, 0.5, 0.2793], ["Sb", "1a", 0.9184, 0, 0.3684], ["P", "1b", 0.6483, 0.5, 0.7888]], "relaxed_in": "r²SCAN", "starting_structure": "a calculated one from the Open Quantum Materials Database"}, "ground_state": {"method": "r²SCAN", "program": "our DFT code", "energy_above_hull_meV_per_atom": 47, "magnetic_order": "none"}, "notes_on_the_results": {"notes": ["By Löwdin's projections, Sb's p orbital along the axis of Vzz holds 1.26 electrons, and the two across it 1.27 each on average. These counts move charge from anions to cations, so they compare only between sites with like neighbours, and to about 0.03 electron. In our tests an imbalance of under 0.2 electron followed the gradient poorly.", "The gradient at Ni1 and Ni2 is less sure than the known error says. In our repeats of gradients over 0.3 × 10²¹ V/m² that passed our other checks, our DFT code's and VASP's sizes differed by over a quarter at 17 of 48 sites of Ni and 12 of 44 of Ir, against 4% of all others.", "At Hf1, Hf2, Hf3, Hf4, Ni1, Ni2 and P, a coarser mesh of k-points may change the gradient by up to a quarter, or by 0.04 × 10²¹ V/m² where it is small.", "Where the asymmetry is near 1, Vzz's sign and axis say little."]}, "run_times": {"this_property": ["Our DFT code, r²SCAN single point with electric field gradients, 2 runs (8 atoms): 45 s (1,350 k-points) and 91 s (2,816 k-points) on 16 vCPUs (AMD EPYC).", "Our DFT code, r²SCAN single point (8 atoms, 630 k-points): 76 s on 16 vCPUs (Intel Xeon).", "Together these used 57 vCPU-minutes."]}}